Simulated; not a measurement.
{"series": "Loss of OSiMe3 from MMe(OSiMe3) as a radical, in the gas", "what_changes": "the central atom, M", "about": "These values are gathered from the members' own records, and the series may have further members that aren't given here. A pair of members is compared in the methods that have both. The methods disagree on it if two put it in opposite orders, each by more than any stated margin, and it's otherwise too close to tell if one is within that margin. Signs are counted likewise. A percentage is null where the mean size is within the margin. Agreement between methods doesn't show that they're right.", "quantities": [{"quantity": "the reaction's enthalpy at 298 K, in kJ/mol", "methods_and_checks": ["Single points, in Gaussian bases, on PBE0-D3(BJ) structures, with shared vibrational and spin–orbit terms. CCSD(T) is in a triple-zeta basis, with MP2's correction to quadruple zeta. A member may never have been made. The check that follows covers only the members that are marked as within it. On 36 measured main-group bond enthalpies (nearly all to H, halogens or alkyls, and none of them to Ga or In), ωB97M-V is off by a mean of 10 kJ/mol (3.1%), and passes the marks that were set beforehand."], "members": [{"member": "ZnMe(OSiMe3)", "note": "ωB97M-V's reaction energy is 26 kJ/mol below CCSD(T)'s 481 (both electronic), so the main value is unsure.", "ωB97M-V": 445.3, "PBE0-D3(BJ)": 427.2, "r²SCAN-D4": 428.0, "ωB97M(2)": 457.9, "CCSD(T)": 470.9}, {"member": "SeMe(OSiMe3)", "ωB97M-V": 269.8, "PBE0-D3(BJ)": 263.5, "r²SCAN-D4": 255.4, "ωB97M(2)": 282.0, "CCSD(T)": 277.8}, {"member": "TeMe(OSiMe3)", "note": "TeMe has a degenerate ground state, whose spin–orbit lowering (about 22 kJ/mol to first order) is treated only roughly, and may be missed in part or wholly. Every method shares that error.", "ωB97M-V": 267.1, "PBE0-D3(BJ)": 260.3, "r²SCAN-D4": 252.5, "ωB97M(2)": 279.1, "CCSD(T)": 277.3}], "agreement": {"margin": 4.0, "all methods": {"on_each_member's_sign": {"agree": 3, "disagree": 0}, "on_each_pair's_order": {"agree": 2, "disagree": 0, "too_close_to_tell": 1}}, "PBE0-D3(BJ) against ωB97M-V": {"on_each_member's_sign": {"agree": 3, "disagree": 0}, "on_each_pair's_order": {"agree": 2, "disagree": 0, "too_close_to_tell": 1}, "mean_difference": -10.4, "mean_absolute_difference_as_percent_of_the_mean_size": 3.2, "mean_absolute_difference_in_changes_between_members_as_percent_of_their_mean_size": 6.6}, "r²SCAN-D4 against ωB97M-V": {"on_each_member's_sign": {"agree": 3, "disagree": 0}, "on_each_pair's_order": {"agree": 2, "disagree": 0, "too_close_to_tell": 1}, "mean_difference": -15.4, "mean_absolute_difference_as_percent_of_the_mean_size": 4.7, "mean_absolute_difference_in_changes_between_members_as_percent_of_their_mean_size": 1.6}, "ωB97M(2) against ωB97M-V": {"on_each_member's_sign": {"agree": 3, "disagree": 0}, "on_each_pair's_order": {"agree": 2, "disagree": 0, "too_close_to_tell": 1}, "mean_difference": 12.3, "mean_absolute_difference_as_percent_of_the_mean_size": 3.7, "mean_absolute_difference_in_changes_between_members_as_percent_of_their_mean_size": 0.3}, "CCSD(T) against ωB97M-V": {"on_each_member's_sign": {"agree": 3, "disagree": 0}, "on_each_pair's_order": {"agree": 2, "disagree": 0, "too_close_to_tell": 1}, "mean_difference": 14.6, "mean_absolute_difference_as_percent_of_the_mean_size": 4.5, "mean_absolute_difference_in_changes_between_members_as_percent_of_their_mean_size": 9.9}}}, {"quantity": "the length of the bond that breaks, in Å", "methods_and_checks": ["Relaxed in PBE0-D3(BJ), in the DFT code. On 33 measured gas-phase bond lengths, PBE0-D3(BJ) is off by a mean of 0.009 Å (0.5%), and passes the marks that were set beforehand."], "members": [{"member": "ZnMe(OSiMe3)", "PBE0-D3(BJ)": 1.755}, {"member": "SeMe(OSiMe3)", "PBE0-D3(BJ)": 1.797}, {"member": "TeMe(OSiMe3)", "PBE0-D3(BJ)": 1.957}]}]}